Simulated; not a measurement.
{"formula": "RbKVSe2S", "space_group": "C2/m", "property": "relaxed structure and formation energy", "method": {"name": "r²SCAN+rVV10", "program": "dft"}, "notes": ["The hull is built from a list of measured and predicted phases of these elements, in the same method. Most of those were relaxed by a learned potential and then loosely by DFT, which in a few left the potential's cell as it was.", "In our tests the cohesive energies of 22 transition metals missed by 0.4 eV per atom on average, and a compound carries its elements' errors in proportion.", "A label such as Se1 counts that element's sites, in the structure's order.", "Our list of phases has no other structure of this formula, so none was compared."], "caution": "Some of these results are doubtful; see the notes after them.", "values": {"formation_energy_eV_per_atom": -1.301, "energy_above_hull_meV_per_atom": 2, "cohesive_energy_eV_per_atom": 3.83, "band_gap_eV": 0.81, "gap_is_direct": false, "least_direct_gap_eV": 0.98, "density_g_per_cm3": 3.34, "volume_Å3_per_atom": 30.28, "magnetic_order": "none", "dimensions_of_bonding": 3, "is_polar": false, "nearest_neighbours_Å": {"V–S": 2.23, "V–Se": 2.27, "K–Se": 3.24, "Rb–Se": 3.46}, "neighbours": {"Rb": "5 Se (2 at 3.46, 1 at 3.48 and 2 at 3.51 Å) and 2 S at 3.58 Å", "K": "5 Se (1 at 3.24, 2 at 3.30 and 2 at 3.49 Å) and 2 S at 3.36 Å", "V": "2 S at 2.23 Å, 2 Se at 2.27 and 2.28 Å and 1 V at 2.73 Å [VS₂Se₂ tetrahedron, angles 104 to 113°]", "Se1": "1 V at 2.27 Å, 3 K (1 at 3.30 and 2 at 3.49 Å) and 2 Rb at 3.46 and 3.48 Å", "Se2": "1 V at 2.28 Å, 2 K at 3.24 and 3.30 Å and 3 Rb (1 at 3.46 and 2 at 3.51 Å)", "S": "2 V at 2.23 Å (76° apart), 2 K at 3.36 Å and 2 Rb at 3.58 Å"}, "shortest_distances_of_other_pairs_Å": {"K–V": 3.97}, "lowest_mixture_of_other_formulas": [{"formula": "Rb3VSe4", "space_group": "Pnma", "share_of_atoms": 0.444, "formation_energy_eV_per_atom": -1.274, "structure_is_from": "Alexandria"}, {"formula": "K3VS4", "space_group": "Pnma", "share_of_atoms": 0.222, "formation_energy_eV_per_atom": -1.392, "structure_is_from": "the Materials Project"}, {"formula": "K3VSe4", "space_group": "Pnma", "share_of_atoms": 0.222, "formation_energy_eV_per_atom": -1.254, "structure_is_from": "Alexandria"}, {"formula": "VS", "space_group": "P6_3/mmc", "share_of_atoms": 0.111, "formation_energy_eV_per_atom": -1.338, "structure_is_from": "the Materials Project"}], "energy_above_that_mixture_meV_per_atom": 2}, "structure": {"cell": {"a": 13.487, "b": 6.935, "c": 9.78, "beta": 127.4}, "sites": [["Rb", "4i", 0.212, 0, 0.8233], ["K", "4i", 0.4159, 0, 0.6483], ["V", "4i", 0.1068, 0, 0.1656], ["Se", "4i", 0.1078, 0, 0.3986], ["Se", "4i", 0.3031, 0, 0.2393], ["S", "4g", 0, 0.2536, 0]], "relaxed_in": "r²SCAN+rVV10", "before_relaxation": {"source": "a calculated one from the Open Quantum Materials Database", "space_group": "P-1", "cell": {"a": 7.057, "b": 7.667, "c": 8.544, "alpha": 75.97, "beta": 68.08, "gamma": 65.83}, "sites": [["Rb", "2i", 0.174, 0.4187, 0.1902], ["K", "2i", 0.4097, 0.8122, 0.354], ["V", "2i", 0.1176, 0.949, 0.8382], ["Se", "2i", 0.1225, 0.1687, 0.6032], ["Se", "2i", 0.3221, 0.6387, 0.772], ["S", "2i", 0.2268, 0.0288, 0.0168]]}}, "notes_on_the_results": {"notes": ["DFT reaches this structure both by itself and after a learned potential has taken the relaxation's first steps. No distortion of lower symmetry was looked for, except any that an order of spins or orbitals brings, so the crystal may be unstable against one.", "The crystal's relaxation began in space group P-1 with 12 atoms in the primitive cell, and ended within 0.03 Å of the higher symmetry of space group C2/m.", "Through its 2 Se and 2 S, V shares an edge with 1 V. That count leaves out Rb and K.", "The formation energy is relative to bcc Rb, bcc K, bcc V, trigonal Se and orthorhombic S₈.", "No lower state came from starting with parallel or opposed spins.", "The band gap is indirect, from the zone-boundary point k = (0.5, 0.5, −0.5) to Γ. The least direct gap lies at a point near k = (0, 0.43, 0.02). Here k is in the reciprocal axes of the conventional cell.", "At its size, the gap in r²SCAN+rVV10 is typically 20 to 40% too narrow, by our tests, and can be under half the real one."], "on_the_method": {"known_error": "On compounds with a large volume per atom in our tests, it missed measured formation enthalpies by 0.06 eV per atom and volumes by 1.7% on average. Its competing phases and elements may have used any of our builds. Put on one zero, their energies agreed within 0.13 meV per atom in nine of ten, but about one magnetic run in fifty ended in another state."}}, "run_times": {"relaxation_and_ground_state": ["The learned potential PET-OMat, first guess at the structure, which DFT may not use (12 atoms): 10 s on 4 vCPUs (AMD EPYC).", "r²SCAN+rVV10 single point, 7 runs (12 atoms): from 5 s (48 k-points, light settings) to 21 s (48 k-points, spin-polarised, light settings) on 16 vCPUs, summing to 83 s.", "r²SCAN+rVV10 relaxation, 7 runs (12 atoms): from 9 s (36 k-points, 2 steps) to 24 s (48 k-points, spin-polarised, 7 steps) on 16 vCPUs, summing to 1.8 min.", "r²SCAN+rVV10 single point with band energies, 3 runs (12 atoms, 80 k-points): from 7 s (bands at 15 k-points) to 20 s (bands at 202 k-points) on 16 vCPUs, summing to 40 s.", "Together these used 62 vCPU-minutes."]}}